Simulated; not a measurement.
{"formula": "TiV4Cr", "space_group": "P2_1/m", "property": "magnetic ground state among collinear orders", "method": {"name": "r²SCAN", "program": "dft", "known_error": "On metals of V to Ni other than oxides and halides in our tests, it told rightly whether a magnet has a net moment or is an antiferromagnet in 82 of 96, made strong magnets' net moments 14% too large on average, and gave moments to 13 of 22 that have no magnetic order. Its competing phases and elements may have used any of our builds. Put on one zero, their energies agreed within 0.13 meV per atom in nine of ten, but about one magnetic run in fifty ended in another state."}, "notes": ["The moments are spins alone, and a site's is that within a sphere whose radius is about 0.4 of its atom's shortest bond.", "A label such as V1 counts that element's sites, in the structure's order.", "The polarisation is averaged over about 0.1 eV.", "Moments that are too large can reverse the polarisation's sign, as they do in iron.", "r²SCAN puts the magnetic metals Cr, Fe and Co too low in energy beside many of their compounds, so one that has been made can seem unstable, most of all where that element is among its competing phases.", "In our tests r²SCAN made most magnetic metals' net moments too large, a few by over half. A weak moment can be several times too large, and even a large one may not be real.", "r²SCAN's large moments on V made several metals' volumes over 5% too large in our tests."], "caution": "Some of these results are doubtful; see the notes after them.", "structure": {"cell": {"a": 5.334, "b": 4.255, "c": 7.981, "beta": 109.9}, "sites": [["Ti", "2e", 0.1305, 0.25, 0.2522], ["V", "2e", 0.1338, 0.25, 0.9175], ["V", "2e", 0.1208, 0.25, 0.587], ["V", "2e", 0.613, 0.25, 0.5784], ["V", "2e", 0.6286, 0.25, 0.9148], ["Cr", "2e", 0.6281, 0.25, 0.2469]], "relaxed_in": "r²SCAN", "starting_structure": "a calculated one from the Alexandria database"}, "values": {"magnetic_order": "ferrimagnetic", "kind_of_order_is_decided_in_this_method": true, "net_moment_μB_per_formula_unit": 0.1, "magnetisation_T": 0.014, "site_moments_μB": {"Ti": [-0.23, -0.34], "V1": [1.56, -1.31], "V2": [1.22, 0.88], "V3": [1.21, -0.99], "V4": [1.34, 1.08], "Cr": -2.28}, "spin_polarisation_at_fermi_level_percent": 8, "list_of_orders": [{"order": "spins opposed in none of the V3–V3 pairs at 2.48 Å, all of the Cr–V3 pairs at 2.55 Å, none of the V2–V2 pairs at 2.58 Å, all of the V1–V2 pairs at 2.58 Å and all of the V1–V4 pairs at 2.61 Å", "energy_meV_per_magnetic_atom": 0}, {"order": "spins opposed in all of the Cr–V3 pairs at 2.55 Å, none of the V2–V2 pairs at 2.58 Å, half of the V1–V2 pairs at 2.58 Å and half of the V1–V4 pairs at 2.61 Å (0.6 to 1.5 μB on only 7/8 of the V)", "energy_meV_per_magnetic_atom": 5.5}, {"order": "spins opposed in none of the V3–V3 pairs at 2.48 Å, all of the Cr–V3 pairs at 2.55 Å, none of the V2–V2 pairs at 2.58 Å, all of the V1–V2 pairs at 2.58 Å and none of the V1–V4 pairs at 2.61 Å (0.6 to 1.1 μB on V)", "energy_meV_per_magnetic_atom": 23}, {"order": "spins opposed in all of the V3–V3 pairs at 2.48 Å, none of the Cr–V3 pairs at 2.55 Å, all of the V2–V2 pairs at 2.58 Å, all of the V1–V2 pairs at 2.58 Å and all of the V1–V4 pairs at 2.61 Å", "energy_meV_per_magnetic_atom": 23}]}, "ground_state": {"method": "r²SCAN", "program": "dft", "energy_above_hull_meV_per_atom": 47}, "notes_on_the_results": {"notes": ["By their coarse meshes of k-points, the list's energies can be several meV off.", "Spins are opposed in all of the V3–V3 pairs at 2.55 Å and in half of the V1–V4 pairs at 2.60 Å.", "This is the lowest state found from 66 collinear starts. The list's distances and energies, per V or Cr atom, are from rougher runs with fewer k-points, on the structure relaxed from parallel spins. The order that ends lowest has all of V3–V3 at 2.48 Å, half of Cr–V3 at 2.55 Å, none of V2–V2 at 2.58 Å, half of V1–V2 at 2.58 Å and half of V1–V4 at 2.61 Å opposed. With the two compared states relaxed and with the full k-points, this state lies 12.4 meV per V or Cr atom below the state that parallel spins led to. The order that is lowest in the list ends 12.4 meV per V or Cr atom above this one. Some spins of a parallel start turned over by themselves, so there is no relaxed parallel state to compare with. The list leaves out further states, from +25 up.", "In its magnetic order, a distortion shifts atoms by up to 0.06 Å, which is averaged out in the structure that is given."]}}